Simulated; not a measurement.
{"formula": "AgInSe2", "space_group": "R-3m", "property": "barrier to an atom's migration", "of": {"atom": "Ag", "mechanism": "vacancy", "path": "the easiest"}, "method": {"name": "r²SCAN in a supercell, on paths from nudged elastic bands in the learned potential PET-MAD", "program": "The DFT code, with UPET 0.3.1 and ASE 3.30 for the paths", "known_error": "For vacancies in eight pure metals in our tests, plain r²SCAN missed measured barriers by 0.12 eV on average."}, "notes": ["The barrier is the least energy, above the lowest form of one isolated vacancy, at which the hops that were found join into an endless path. The energy to make the vacancy, its binding to other defects, and zero-point motion are left out.", "The supercell has 64 atoms and repeats every 11.3 Å, with the crystal's lattice held. The vacancy is neutral, since the crystal comes out as a metal. If the real one has a gap, its vacancy may be charged, and have another barrier.", "The potential's own figures and the size corrections come from structures that the learned potential PET-MAD relaxed and DFT didn't. The potential was trained on r²SCAN.", "Each energy has its own size correction, for the strain between the defect and its periodic copies, which the potential finds in a cell of 256 atoms.", "The search follows a limited number of forms and hops, and can miss a lower path.", "Fixed settings of the search for hops, unless a run says otherwise: BFGS relaxes the defect's forms to 0.015 eV/Å or for 150 steps, whichever comes first. Each hop is first relaxed halfway along, in up to 5 of the roomiest ways past the atoms in between. Only hops that may bear on a barrier, and a few more, get a band, by one of those ways. Another way gets one only if its middle lies below that band's top, so a lower way can be missed. A band starts with 5 to 9 images between its ends, and has springs of 1 eV/Å² and the improved tangent. FIRE moves it to 0.3 eV/Å or for 25 steps, and then, with its top image climbing and looser limits for the others, to 0.04 eV/Å or for 80 steps. A band that passes a resting place is split there. A top image that hasn't settled is then moved on its own, by BFGS. A hop is given up if its ends relax to other places, if over 0.12 eV/Å is left on its top image, or if an atom jumps over 2.2 Å between images. In a larger cell BFGS relaxes each form and saddle to 0.01 eV/Å or for 110 steps, with a saddle kept from moving along its unstable mode, or along its band if none is found. It counts as lost there if its fastest atom's distance to one of its 4 nearest neighbours changes by over 0.3 Å. Any band still running 120 minutes into the search is stopped, and so is any relaxation at 180 minutes.", "Fixed settings of the denser bands in PET-MAD: up to 12 hops that still have no saddle, and may decide the easiest path or the barrier that was asked for, get such bands from two starts, and keep the lower. Those have 7 to 35 images between their ends, whatever number the run has set, and springs of 5 eV/Å². FIRE moves them whole for up to 250 steps, and only then do their top images climb, by BFGS. They are given up 220 minutes into the search, and in this potential the search's other two limits on time are 180 minutes longer than usual.", "Fixed settings of DFT's correction of a hop: it takes up to 10 quasi-Newton steps, which start from the potential's force constants and move no atom over 0.2 Å. They end once the next is predicted to change the energy by under 0.02 eV, or 0.06 after the last that is allowed, and that change is added. A saddle whose first forces reach 0.15 eV/Å (rms) is also tested by a step off it, if any step is left.", "The remaining notes are on the crystal's structure and ground state.", "A real form can lie above another if it is made at high pressure or temperature. DFT can also misrank two forms, as r²SCAN puts rutile above anatase, and hcp Co above bcc.", "r²SCAN puts Cu's and Ag's filled d levels too high, so such a compound's gap is typically 0.6 to 1.1 eV too narrow, and can close."], "structure": {"cell": {"a": 3.964, "c": 19.891}, "sites": [["Ag", "3a", 0, 0, 0], ["In", "3b", 0, 0, 0.5], ["Se", "6c", 0, 0, 0.2464]], "relaxed_in": "r²SCAN", "starting_structure": "a calculated one from the Materials Project"}, "values": {"barrier_eV": 0.14, "path_crosses_the_crystal": "in the ab plane", "hops_calculated_in_DFT": [{"between": "two Ag sites", "length_Å": 3.96, "direction": "along a", "saddle_above_the_lowest_form_eV": 0.14}], "neighbours_of_the_moving_atom": {"at_the_limiting_saddle": "3 Se at 2.54 to 2.64 Å and 1 In at 3.23 Å", "nearest_other_atom_there": "Ag at 2.95 Å", "nearest_Se_there_had_they_not_moved": "2.29 to 2.50 Å", "nearest_Se_when_it_is_on_its_lattice_site": "6 at 2.87 Å"}, "size_correction_in_the_barrier_eV": 0.02, "by_the_learned_potential_alone": {"barrier_eV": 0.27, "energies_along_the_limiting_hop_without_size_correction_eV": [0.0, 0.1, 0.23, 0.25, 0.25, 0.25, 0.24, 0.12, 0.0], "limiting_hop_bows_by_Å": 0.9}}, "ground_state": {"method": "r²SCAN", "program": "dft", "energy_above_hull_meV_per_atom": 66, "magnetic_order": "none"}, "notes_on_the_results": {"notes": ["For the vacancy, DFT's energy is that of a structure which the potential relaxed and DFT didn't, since DFT's forces on it were already small.", "On the potential's vacancy and saddle, r²SCAN found forces of 0.04 eV/Å (rms). Relaxing the saddle in r²SCAN moved atoms by up to 0.20 Å. That took 1 step for the saddle.", "No barrier is given for all three directions, since Ag's sites don't join up in all three directions by hops of up to 6.3 Å, the longest that the search follows.", "In the supercell the potential has 0.25 eV for the saddle that limits its own easiest path, and on the same structures, with no atom moved, a second potential, PET-OMat, has 0.27 eV.", "The remaining notes are on the crystal's structure and ground state.", "The crystal lies 66 meV per atom above another structure of this formula, a measured one (COD 1509409) in space group I-42d."]}, "run_times": {"this_property": ["The learned potential PET-MAD, relaxations and nudged elastic bands for a vacancy's hops, then single points of the smaller cell in PET-OMat (63 atoms, at least 1 path, minima and saddles relaxed again with 255 atoms): 58 s on 16 vCPUs (Intel Xeon).", "The learned potential PET-MAD, finite-difference Hessian to precondition DFT's steps, 2 runs (63 atoms): 36 to 37 s each on 4 vCPUs (Intel Xeon).", "r²SCAN single point, 3 runs (63 atoms, 54 k-points): 63 s to 3.6 min each on 16 vCPUs (AMD EPYC), summing to 7.9 min.", "Together these used 2.5 vCPU-hours."]}}